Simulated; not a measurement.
{"formula": "LaScNi2Ga2", "space_group": "P-3m1", "property": "relaxed structure and formation energy", "method": {"name": "r²SCAN", "program": "dft", "known_error": "On alloys and other crystals with few anions or none in our tests, it missed measured formation enthalpies by 0.05 eV per atom and volumes by 1.5% on average. Its competing phases and elements may have used any of our builds. Put on one zero, their energies agreed within 0.13 meV per atom in nine of ten, but about one magnetic run in fifty ended in another state."}, "notes": ["A learned potential took the relaxation's first steps, and DFT finished it. No distortion of lower symmetry was looked for, except any that an order of spins or orbitals brings, so the crystal may be unstable against one.", "The hull is built from a list of measured and predicted phases of these elements, in the same method. Most of those were relaxed by a learned potential and then loosely by DFT, which in a few left the potential's cell as it was.", "In our tests the cohesive energies of 22 transition metals missed by 0.4 eV per atom on average, and a compound carries its elements' errors in proportion.", "The states at the Fermi level are averaged over about 0.1 eV.", "Our list of phases has no other structure of this formula, so none was compared."], "structure": {"cell": {"a": 4.274, "c": 6.969}, "sites": [["La", "1a", 0, 0, 0], ["Sc", "1b", 0, 0, 0.5], ["Ni", "2d", "1/3", "2/3", 0.3138], ["Ga", "2d", "1/3", "2/3", 0.6953]], "relaxed_in": "r²SCAN", "before_relaxation": {"source": "a calculated one from the Alexandria database", "space_group": "P-3m1", "cell": {"a": 4.314, "c": 6.933}, "sites": [["La", "1a", 0, 0, 0], ["Sc", "1b", 0, 0, 0.5], ["Ni", "2d", "1/3", "2/3", 0.3074], ["Ga", "2d", "1/3", "2/3", 0.6979]]}}, "values": {"formation_energy_eV_per_atom": -0.627, "energy_above_hull_meV_per_atom": 32, "cohesive_energy_eV_per_atom": 4.45, "band_gap_eV": 0.0, "states_at_fermi_level_per_eV_per_atom": 0.83, "unenhanced_sommerfeld_coefficient_mJ_per_K2_per_mol_of_atoms": 1.96, "density_g_per_cm3": 6.64, "volume_Å3_per_atom": 18.38, "magnetic_order": "none", "dimensions_of_bonding": 3, "is_polar": false, "nearest_neighbours_Å": {"Ni–Ga": 2.47, "Sc–Ni": 2.79, "La–Ga": 3.26}, "neighbours": {"La": "6 Ga at 3.26 Å, 6 Ni at 3.30 Å and 2 Sc at 3.48 Å", "Sc": "6 Ni at 2.79 Å, 6 Ga at 2.82 Å and 2 La at 3.48 Å", "Ni": "4 Ga (3 at 2.47 and 1 at 2.66 Å), 3 Sc at 2.79 Å and 3 La at 3.30 Å", "Ga": "4 Ni (3 at 2.47 and 1 at 2.66 Å), 3 Sc at 2.82 Å and 3 La at 3.26 Å"}, "shortest_distances_of_other_pairs_Å": {"Ni–Ni": 3.58, "Ga–Ga": 3.67}, "lowest_mixture_of_other_formulas": [{"formula": "Sc2Ni3Ga", "space_group": "P6_3/mmc", "share_of_atoms": 0.5, "formation_energy_eV_per_atom": -0.602, "structure_is_from": "OQMD"}, {"formula": "LaGa2", "space_group": "P6/mmm", "share_of_atoms": 0.25, "formation_energy_eV_per_atom": -0.819, "structure_is_from": "the Materials Project"}, {"formula": "LaNiGa", "space_group": "P2_1/c", "share_of_atoms": 0.25, "formation_energy_eV_per_atom": -0.615, "structure_is_from": "the Materials Project"}], "energy_above_that_mixture_meV_per_atom": 32}, "notes_on_the_results": {"notes": ["The formation energy is relative to double hcp La, hcp Sc (ferromagnetic in r²SCAN, unlike the real metal; the moments lower that metal by about 40 meV per Sc atom), ferromagnetic fcc Ni and α-Ga.", "No lower state came from starting with parallel or opposed spins."]}, "run_times": {"relaxation_and_ground_state": ["The learned potential PET-OMat, first guess at the structure, which DFT may not use (6 atoms): 12 s on 4 vCPUs (AMD EPYC).", "r²SCAN single point, 11 runs: from 7 s (6 atoms, 320 k-points, light settings) to 24 s (12 atoms, 192 k-points, spin-polarised, light settings) on 4 vCPUs (AMD EPYC), summing to 2.2 min.", "r²SCAN single point, 2 runs (12 atoms, spin-polarised, light settings): 16 s (160 k-points) and 17 s (256 k-points) on 16 vCPUs (AMD EPYC).", "r²SCAN relaxation (6 atoms, 450 k-points, 5 steps): 22 s on 4 vCPUs (AMD EPYC).", "r²SCAN single point with band energies (6 atoms, 450 k-points, bands at 254 k-points): 19 s on 4 vCPUs (AMD EPYC).", "Together these used 21 vCPU-minutes."]}}